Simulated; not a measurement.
{"formula": "Cs3RbOs2O8", "space_group": "P-3m1", "property": "altermagnetism and spin splitting", "method": {"name": "r²SCAN", "program": "dft", "known_error": "Its classing of a given order agreed with a second analysis for all 137 antiferromagnets in our tests, so it is as sure as the calculated order and structure."}, "notes": ["These values belong to the calculated collinear order, which may well not be the real one, and another order would have others.", "The values leave out spin–orbit coupling.", "The remaining notes are on the crystal's structure and ground state.", "With spin–orbit coupling a gap in r²SCAN is usually too narrow, so it needn't be nearer the real one than the gap without.", "The magnetic orders were compared without spin–orbit coupling, which is strong on Os, and can change which is lowest.", "r²SCAN can choose the wrong magnetic order, or give one to a crystal that really has none."], "caution": "The crystal's structure or ground state is in some doubt; see the notes after the results.", "values": {"is_altermagnet": false, "largest_spin_moment_within_a_sphere_μB": 0.66}, "structure": {"cell": {"a": 6.521, "c": 8.503}, "sites": [["Cs", "1a", 0, 0, 0], ["Cs", "2d", "1/3", "2/3", 0.3429], ["Rb", "1b", 0, 0, 0.5], ["Os", "2d", "1/3", "2/3", 0.7967], ["O", "2d", "1/3", "2/3", 1.0046], ["O", "6i", 0.187, 0.813, 0.7123]], "relaxed_in": "r²SCAN", "starting_structure": "a calculated one from the Alexandria database"}, "ground_state": {"method": "r²SCAN", "program": "dft", "energy_above_hull_meV_per_atom": 27, "magnetic_order": "antiferromagnetic"}, "notes_on_the_results": {"notes": ["In the calculated order, spins are opposed in 2/3 of the Os–Os pairs at 5.11 Å and in 1/3 at 6.30 Å. The real crystal's pattern can be another.", "It isn't an altermagnet, since a translation takes one spin's atoms to the other's, which makes the two spins' bands the same at every k-point. None of the orders that were searched is one.", "The remaining notes are on the crystal's structure and ground state.", "Without a U, the gap in r²SCAN of a compound with moments on an open d shell can be several times too narrow."]}}